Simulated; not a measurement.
{"formula": "BaF2", "space_group": "Fm-3m", "property": "relaxed structure and ground state", "method": {"name": "vdW-DF3-opt2", "program": "VASP 6.6.1", "in_general": "The crystal is relaxed with density functional theory in VASP, a plane-wave PAW code, using vdW-DF3-opt2, a nonlocal van der Waals functional, with spin. DFT starts from a learned potential's guess (PET-MAD or PET-OMat) where that lies near the starting structure, and from the starting structure too where the guess goes far. A few collinear magnetic orders are tried wherever a moment survives, and the relaxation keeps the starting symmetry unless such an order lowers it. All this is at 0 K, for perfectly ordered crystals, without zero-point energy, spin–orbit coupling or a Hubbard U. VASP gives the energies, forces and stresses, and our own optimiser moves the atoms and the cell, with the stress corrected for the finite cutoff."}, "values": {"volume_Å3_per_atom": 19.62, "density_g_per_cm3": 4.94, "formation_energy_eV_per_atom": -4.058, "band_gap_eV": 6.54, "least_direct_gap_eV": 6.66, "magnetic_order": "none"}, "structure": {"cell": {"a": 6.175}, "sites": [["Ba", "4a", 0, 0, 0], ["F", "8c", 0.25, 0.25, 0.25]], "relaxed_in": "vdW-DF3-opt2", "starting_structure": "a measured one from the Crystallography Open Database", "before_relaxation": {"space_group": "Fm-3m", "cell": {"a": 6.2}, "sites": [["Ba", "4a", 0, 0, 0], ["F", "8c", 0.25, 0.25, 0.25]]}}, "measured": ["Measured at an unlisted temperature: a = 6.200 Å (Wyckoff, Crystal Structures, volume 1, 1963; COD 9009004). The relaxed volume is 1.2% smaller."], "notes_on_the_results": {"notes": ["Relaxed BaF₂: space group Fm-3m, 3 atoms in the primitive cell, 19.62 Å³ per atom, 4.94 g/cm³", "Neighbours: Ba has 8 F at 2.67 Å [BaF₈ cube]. F has 4 Ba at 2.67 Å.", "Formation energy: −4.058 eV per atom, from bcc Ba (space group Im-3m) and F₂ molecules.", "Magnetism: no moments survive from a start with parallel spins.", "Band gap (vdW-DF3-opt2): 6.54 eV, indirect, from a point near k = (0.46, 0.46, 0) to Γ. The least direct gap is 6.66 eV, at Γ. Here k is in the reciprocal axes of the conventional cell."]}, "run_times": {"this_calculation": ["VASP, vdW-DF3-opt2 single point, 2 runs (3 atoms): 16 s (7×7×7 k-mesh) and 19 s (4×4×4 k-mesh, spin-polarised, light settings) on 16 vCPUs (AMD EPYC).", "The learned potential PET-OMat, finite-difference Hessian to precondition DFT's relaxation (3 atoms): 7 s on 4 vCPUs (AMD EPYC).", "VASP, vdW-DF3-opt2 relaxation (3 atoms, 4×4×4 k-mesh, 3 steps): 32 s on 16 vCPUs (Intel Xeon).", "VASP, vdW-DF3-opt2 single point with band energies (3 atoms, 6×6×6 k-mesh, bands at 57 k-points): 32 s on 16 vCPUs (Intel Xeon).", "Together these used 27 vCPU-minutes."]}}